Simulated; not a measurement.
{"material": "amorphous SiO₂/largely crystalline HfO₂ with an oxide layer of 50% Lu and 50% Ti", "family": "dipole layers between amorphous silica and largely crystalline hafnia", "design": {"dopant": "Lu", "codopant": "Ti", "share": 50}, "added_cations_1e14_per_cm2": {"Lu": 3.63, "Ti": 3.63}, "method": "Learned potentials made this structure. NEP89 quenched the two films, and PET-MAD relaxed them, and then, with every mass set to 25 u, melted the middle of the stack at 5000 K, held it at 3200 K for 4.5 ps, cooled it to 1400 K in 9 ps and then to 100 K, and relaxed it. r²SCAN at 500 eV (PAW, Γ point, dipole correction) then relaxed it for up to 12 steps, towards 0.12 eV/Å. Atoms tagged 0 stayed where the potentials put them, and those tagged 2 moved as one body. The undoped stacks' and crystalline oxides' values were calculated beforehand in the DFT code, with the same PAW files. A threshold shift is the vacuum step of a blank, which is the same stack with a layer of HfO₂, less this stack's.", "check_against_measurements": "This method missed its check: for six elements, differences between mean shifts were 0.32 V off, where 0.25 was allowed and predicting no change gives 0.44. That supports a large change's direction, and not its size. The other quantities are unchecked. No measured shift was compared for Lu. Measured with Ti alone, in other stacks: about +0.25 V for 1 nm of its oxide (Maeng et al., Applied Physics Letters 96, 082905, 2010).", "limits": "There is no silicon channel, gate metal or fixed charge, and the layer was put at the interface by hand. The potentials have no explicit long-range electrostatics. PET-MAD's energies favour large dipoles more than r²SCAN's do, so it probably exaggerates differences between layers. The slab's free faces can set its gap. The melt's height is fixed by an assumed volume for each oxide, which the added thickness mostly repeats.", "note": "This is one small glass. Its step scatters from glass to glass by 0.6 to 1.2 V, depending on the layer, so only the mean of many is a prediction. A state's shares are as the DFT code divides it among the atoms, and another division would give other shares.", "zero_of_the_shifts": "The blank only adds HfO₂ to HfO₂, which should shift nothing, yet its vacuum step lies 0.26 ± 0.05 V from that of the stack with no layer, for an unknown cause. So the zero of these shifts is unsure by about that much, and those from the blank were mostly more negative than the measured ones. This layer's mean shift is negative from the blank and positive from the stack with no layer, so the calculation doesn't show which way it moves a threshold.", "threshold_shift_of_all_cells_V": {"mean": -0.128, "standard_error": 0.069, "cells": 127, "mean_from_the_stack_with_no_layer": 0.135}, "r2SCAN": {"vacuum_step_hafnia_less_silica_eV": -0.049, "slab_gap_eV": 2.45, "highest_filled_state_shares": {"O": 0.95, "Si": 0.0, "Hf": 0.05, "Lu": 0.0, "Ti": 0.0}, "lowest_empty_state_shares": {"O": 0.21, "Si": 0.02, "Hf": 0.0, "Lu": 0.0, "Ti": 0.77}, "threshold_shift_V": -0.978, "largest_force_left_eV_per_angstrom": 0.112, "dopants": {"Lu": {"effective_coordination_number": 4.87, "oxygen_bond_angstrom": 2.173, "share_of_its_oxygens_on_Si": 0.1, "share_of_its_oxygens_on_Hf": 0.9}, "Ti": {"effective_coordination_number": 4.35, "oxygen_bond_angstrom": 1.85, "share_of_its_oxygens_on_Si": 0.32, "share_of_its_oxygens_on_Hf": 0.68}}, "Si_O_Si_bridges": 44, "oxygens_on_one_Si": 8, "O_O_bonds": 0}, "structure_from_the_learned_potentials": {"cell_angstrom": [10.5, 10.5, 29.0], "elements": "O Si O Si O O O O O O Si O Si O O O O Si O Si O O O Si O O Si O O O O Si Si Si O O Si O Si O O O O O O O Si Si Si O Si O Si Si O Si O O O O Si O Si Si O O O O O O Si O O Hf O O O O O O O Hf O O Hf O O Hf Hf Hf Hf O O O O O Hf O O O O O Hf O Hf Hf Hf O Hf O Hf Hf O O O Hf O Hf Hf O O O O Hf O O O O O O Hf O O Hf O O Hf O O Hf Hf O O O O Lu O O O O O O O O Ti Lu Ti Ti Ti O O Lu O Lu O O", "tags": "1000110001011011010110111001100111110001110011100010011110000100000001001121121222111222111222112121122121211221121121122122122221122211211222111111111111111111111111", "positions_angstrom": [[1.252, 2.845, 10.694], [8.499, 0.38, 6.582], [6.005, 5.307, 8.174], [9.253, 5.872, 7.116], [6.355, 2.508, 12.119], [7.074, 3.584, 9.901], [2.183, 1.842, 8.362], [8.112, 10.235, 8.025], [0.698, 2.908, 6.442], [6.41, 9.002, 9.607], [9.8, 2.844, 7.289], [9.99, 6.166, 10.931], [0.979, 1.728, 9.509], [5.594, 0.103, 7.555], [2.55, 3.4, 13.15], [8.806, 2.038, 11.524], [1.512, 9.627, 8.031], [6.434, 7.796, 10.689], [10.091, 1.973, 8.625], [9.138, 7.151, 9.948], [4.437, 4.375, 9.94], [7.318, 10.379, 5.57], [6.315, 1.0, 9.899], [4.24, 5.623, 10.989], [5.666, 10.444, 12.236], [7.854, 5.862, 6.284], [1.434, 7.113, 6.267], [9.655, 10.173, 12.287], [2.882, 8.504, 9.953], [1.994, 0.681, 6.002], [9.397, 4.352, 7.655], [0.079, 9.574, 11.102], [9.464, 1.205, 12.816], [1.159, 3.1, 12.311], [9.087, 6.262, 13.569], [5.096, 6.905, 10.541], [5.011, 2.874, 6.367], [5.503, 6.865, 6.066], [4.252, 7.87, 6.074], [7.635, 6.795, 10.354], [1.109, 8.49, 11.773], [0.791, 0.309, 10.31], [9.069, 6.907, 8.38], [4.816, 9.271, 5.358], [9.622, 8.678, 10.15], [2.712, 6.206, 11.175], [7.658, 3.162, 11.35], [2.5, 8.381, 8.423], [2.096, 2.129, 6.758], [8.59, 2.023, 6.559], [2.536, 7.834, 11.381], [5.71, 4.23, 5.785], [5.738, 3.947, 9.05], [9.503, 5.368, 12.259], [8.15, 4.509, 12.044], [5.57, 1.239, 11.319], [0.23, 4.401, 12.666], [1.685, 7.072, 7.887], [0.053, 6.23, 6.149], [9.991, 10.393, 6.275], [1.025, 9.971, 6.501], [4.753, 4.972, 12.39], [6.66, 10.376, 8.737], [6.28, 5.552, 6.573], [3.852, 8.416, 7.541], [5.303, 1.534, 5.485], [3.381, 3.003, 6.332], [5.571, 2.79, 7.911], [1.128, 8.597, 5.672], [0.478, 1.811, 13.004], [5.718, 0.02, 5.932], [2.946, 6.941, 5.581], [4.362, 10.425, 20.037], [7.534, 7.672, 14.027], [6.264, 9.23, 21.822], [2.592, 1.953, 16.223], [3.708, 8.808, 16.384], [6.262, 3.983, 21.823], [8.86, 10.441, 17.602], [8.015, 3.657, 23.634], [8.014, 8.908, 23.635], [4.512, 5.097, 22.117], [2.882, 0.042, 18.011], [8.2, 10.352, 20.008], [0.633, 3.85, 18.017], [9.763, 9.231, 21.818], [1.021, 1.214, 23.582], [8.013, 10.346, 22.109], [6.231, 6.44, 19.422], [9.622, 1.326, 19.348], [4.93, 7.24, 16.025], [9.766, 1.256, 21.627], [4.515, 1.214, 23.581], [2.76, 3.984, 21.824], [0.136, 7.991, 18.539], [0.915, 2.508, 19.464], [4.514, 10.345, 22.109], [6.156, 8.428, 19.561], [1.011, 3.655, 23.642], [4.313, 5.443, 15.651], [9.878, 2.312, 17.46], [6.263, 6.507, 21.632], [2.763, 7.761, 23.213], [6.347, 4.955, 17.849], [2.763, 2.508, 23.209], [2.6, 0.048, 15.969], [9.764, 2.51, 23.21], [5.656, 8.494, 14.559], [6.208, 4.286, 15.895], [1.009, 8.908, 23.636], [1.013, 5.095, 22.116], [9.648, 6.431, 19.376], [10.317, 7.061, 15.795], [2.766, 1.261, 21.621], [8.21, 7.74, 18.124], [9.599, 5.267, 15.602], [4.509, 3.655, 23.637], [4.488, 9.222, 18.503], [9.615, 8.634, 16.674], [9.766, 3.98, 21.823], [8.006, 1.218, 23.579], [2.718, 8.151, 19.111], [1.019, 6.467, 23.585], [1.012, 10.347, 22.108], [3.505, 0.021, 14.169], [2.768, 6.511, 21.629], [2.762, 9.235, 21.827], [9.763, 6.506, 21.632], [8.015, 6.466, 23.587], [0.831, 5.33, 19.751], [6.392, 3.204, 18.915], [6.262, 1.257, 21.623], [4.514, 8.904, 23.635], [6.264, 7.758, 23.214], [0.862, 10.405, 19.862], [0.651, 4.156, 15.762], [9.764, 7.763, 23.211], [6.516, 2.545, 16.998], [4.802, 7.094, 17.999], [6.261, 2.509, 23.207], [8.015, 5.096, 22.114], [4.514, 6.464, 23.591], [9.626, 5.232, 17.709], [8.129, 2.548, 19.567], [8.418, 8.978, 15.115], [2.886, 6.02, 19.228], [6.83, 6.354, 15.424], [0.872, 9.7, 16.651], [6.746, 8.126, 12.245], [4.114, 1.903, 11.479], [2.465, 4.564, 17.673], [3.592, 8.251, 12.518], [8.66, 1.292, 14.168], [4.691, 5.336, 20.02], [7.45, 9.442, 18.621], [2.953, 1.59, 19.545], [4.644, 9.453, 13.35], [1.442, 9.299, 18.577], [4.421, 3.241, 12.835], [8.085, 3.906, 15.36], [7.956, 5.486, 19.967], [8.343, 1.674, 16.182], [4.616, 2.689, 19.266], [2.765, 3.872, 15.546], [4.94, 3.196, 14.563], [6.105, 10.012, 17.553]]}, "structure_after_r2SCAN": {"cell_angstrom": [10.5, 10.5, 29.0], "elements": "O Si O Si O O O O O O Si O Si O O O O Si O Si O O O Si O O Si O O O O Si Si Si O O Si O Si O O O O O O O Si Si Si O Si O Si Si O Si O O O O Si O Si Si O O O O O O Si O O Hf O O O O O O O Hf O O Hf O O Hf Hf Hf Hf O O O O O Hf O O O O O Hf O Hf Hf Hf O Hf O Hf Hf O O O Hf O Hf Hf O O O O Hf O O O O O O Hf O O Hf O O Hf O O Hf Hf O O O O Lu O O O O O O O O Ti Lu Ti Ti Ti O O Lu O Lu O O", "tags": "1000110001011011010110111001100111110001110011100010011110000100000001001121121222111222111222112121122121211221121121122122122221122211211222111111111111111111111111", "positions_angstrom": [[1.226, 2.864, 10.672], [8.499, 0.38, 6.582], [6.005, 5.307, 8.174], [9.253, 5.872, 7.116], [6.329, 2.507, 12.099], [7.067, 3.575, 9.885], [2.183, 1.842, 8.362], [8.112, 10.235, 8.025], [0.698, 2.908, 6.442], [6.379, 8.996, 9.575], [9.8, 2.844, 7.289], [9.964, 6.178, 10.908], [0.978, 1.729, 9.507], [5.594, 0.103, 7.555], [2.499, 3.437, 13.093], [8.786, 2.024, 11.477], [1.512, 9.627, 8.031], [6.382, 7.788, 10.653], [10.091, 1.973, 8.625], [9.116, 7.175, 9.944], [4.412, 4.359, 9.905], [7.318, 10.379, 5.57], [6.32, 0.996, 9.894], [4.207, 5.613, 10.948], [5.65, 10.449, 12.226], [7.854, 5.862, 6.284], [1.434, 7.113, 6.267], [9.66, 10.182, 12.279], [2.875, 8.507, 9.952], [1.994, 0.681, 6.002], [9.397, 4.352, 7.655], [0.075, 9.582, 11.093], [9.428, 1.214, 12.787], [1.106, 3.124, 12.284], [9.001, 6.288, 13.513], [5.062, 6.88, 10.458], [5.011, 2.874, 6.367], [5.503, 6.865, 6.066], [4.252, 7.87, 6.074], [7.614, 6.818, 10.343], [1.094, 8.485, 11.756], [0.8, 0.31, 10.303], [9.069, 6.907, 8.38], [4.816, 9.271, 5.358], [9.607, 8.7, 10.135], [2.676, 6.191, 11.127], [7.636, 3.147, 11.338], [2.5, 8.381, 8.423], [2.096, 2.129, 6.758], [8.59, 2.023, 6.559], [2.518, 7.816, 11.372], [5.71, 4.23, 5.785], [5.738, 3.947, 9.05], [9.451, 5.387, 12.23], [8.119, 4.503, 12.012], [5.55, 1.234, 11.304], [0.182, 4.423, 12.63], [1.685, 7.072, 7.887], [0.053, 6.23, 6.149], [9.991, 10.393, 6.275], [1.025, 9.971, 6.501], [4.724, 4.976, 12.35], [6.66, 10.376, 8.737], [6.28, 5.552, 6.573], [3.852, 8.416, 7.541], [5.303, 1.534, 5.485], [3.381, 3.003, 6.332], [5.571, 2.79, 7.911], [1.128, 8.597, 5.672], [0.434, 1.834, 12.984], [5.718, 0.02, 5.932], [2.946, 6.941, 5.581], [4.202, 10.444, 19.926], [7.434, 7.689, 13.993], [6.116, 9.26, 21.717], [2.438, 1.954, 16.111], [3.563, 8.809, 16.25], [6.113, 4.013, 21.718], [8.738, 10.468, 17.513], [7.866, 3.687, 23.529], [7.865, 8.938, 23.53], [4.363, 5.127, 22.012], [2.754, 0.063, 17.875], [8.066, 10.373, 19.907], [0.503, 3.866, 17.943], [9.614, 9.261, 21.714], [0.872, 1.244, 23.477], [7.864, 10.376, 22.004], [6.099, 6.499, 19.338], [9.487, 1.343, 19.253], [4.796, 7.249, 15.937], [9.617, 1.286, 21.523], [4.366, 1.244, 23.476], [2.612, 4.014, 21.719], [0.022, 7.994, 18.451], [0.779, 2.524, 19.377], [4.366, 10.375, 22.005], [6.012, 8.48, 19.46], [0.862, 3.685, 23.537], [4.202, 5.445, 15.555], [9.758, 2.339, 17.357], [6.115, 6.537, 21.527], [2.614, 7.791, 23.108], [6.224, 5.02, 17.764], [2.614, 2.538, 23.104], [2.448, 0.05, 15.853], [9.615, 2.54, 23.105], [5.606, 8.562, 14.554], [6.106, 4.31, 15.855], [0.86, 8.938, 23.531], [0.864, 5.125, 22.011], [9.504, 6.447, 19.286], [10.186, 7.071, 15.741], [2.617, 1.291, 21.517], [8.084, 7.771, 18.047], [9.477, 5.274, 15.548], [4.36, 3.685, 23.532], [4.366, 9.265, 18.388], [9.495, 8.656, 16.599], [9.618, 4.01, 21.718], [7.857, 1.248, 23.474], [2.608, 8.184, 19.004], [0.871, 6.497, 23.481], [0.863, 10.377, 22.004], [3.418, 0.052, 14.064], [2.619, 6.541, 21.524], [2.613, 9.265, 21.722], [9.614, 6.536, 21.527], [7.866, 6.496, 23.482], [0.686, 5.351, 19.656], [6.258, 3.304, 18.901], [6.113, 1.287, 21.518], [4.366, 8.934, 23.53], [6.115, 7.788, 23.109], [0.726, 10.422, 19.752], [0.548, 4.196, 15.676], [9.615, 7.793, 23.106], [6.395, 2.612, 16.972], [4.678, 7.129, 17.896], [6.112, 2.539, 23.102], [7.866, 5.126, 22.009], [4.365, 6.494, 23.486], [9.483, 5.239, 17.63], [7.998, 2.559, 19.452], [8.344, 9.011, 15.018], [2.746, 6.056, 19.15], [6.718, 6.379, 15.368], [0.743, 9.703, 16.538], [6.63, 8.11, 12.212], [4.091, 1.896, 11.436], [2.351, 4.559, 17.606], [3.569, 8.196, 12.519], [8.588, 1.316, 14.11], [4.567, 5.352, 19.902], [7.315, 9.482, 18.524], [2.821, 1.606, 19.438], [4.588, 9.472, 13.325], [1.316, 9.317, 18.478], [4.366, 3.239, 12.8], [7.965, 3.919, 15.286], [7.803, 5.496, 19.862], [8.185, 1.697, 16.126], [4.498, 2.689, 19.153], [2.658, 3.882, 15.498], [4.866, 3.165, 14.506], [5.973, 10.054, 17.438]]}, "run_times": ["melt and quench of 2 cells with the learned potential PET-MAD, 64 runs (166 atoms): 2,174 to 5,168 s each on 4 vCPUs (AMD EPYC, Intel Xeon).", "r²SCAN relaxation, 128 runs (166 atoms): 127 to 1,199 s each on 16 vCPUs (AMD EPYC, Intel Xeon).", "HSE06 single point, 3 runs (166 atoms): 508 to 997 s each on 16 vCPUs (AMD EPYC, Intel Xeon)."]}